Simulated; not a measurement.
{"title": "Si(OH)₂ leaving (*Si)SiH(OH)₂, on Si(111), with one H on each top Si atom", "sort": "elimination of a divalent product", "process": "chemical etching, by neutral molecules or atoms in a vacuum, with no ions, light or solvent", "equation": "(*Si)SiH(OH)₂ → *SiH + Si(OH)₂(g)", "notation": "A star marks an atom that is bound to the rest of the solid, a dot a dangling bond, and (g) one molecule or atom in the gas.", "surface": "Si(111), with one H on each top Si atom. In place of one H, a further Si atom with H, OH and OH was bound to the surface.", "series": [{"series": "A surface atom hands back one end group and leaves with two (the surface: Si(111), with one H on each top Si atom; the site: 1; the atom's end groups: H(OH)₂; the atom's bonds to the solid: 1; the added atom: Si)", "what_changes": "the group that moves", "here": "H"}, {"series": "A surface atom hands back one end group and leaves with two (the surface: Si(111), with one H on each top Si atom; the site: 1; the atom's bonds to the solid: 1; the added atom: Si; the group that moves: H)", "what_changes": "the atom's end groups", "here": "H(OH)₂"}], "method": {"slab": "The slab was cut from the bulk crystal, with 3 bilayers and an H-capped back. The lowest bilayer and its H are held. For this record DFT relaxed all but the 27 held atoms of the slab's 77 (Si₅₅H₂₀O₂), in a periodic cell of 11.53 by 11.53 Å at 120° (1.15 nm²) that is 25 Å high.", "dft": "Plane-wave PAW DFT, with a cutoff of 540 eV (around which the plane waves fade out), a 2×2 mesh of k-points shifted from Γ by 0.5 and 0.5 of a step, Gaussian smearing of 0.01 eV and a dipole correction. Each gas is one molecule in a box, at the same cutoff. Structures were converged on r²SCAN+rVV10's own forces, to 0.03 eV/Å unless a doubt says otherwise, by our optimiser, in which a learned potential only chooses the next point. Each energy is then a single point with a search for lower electronic states, magnetic ones included. The values in HSE06-D3(BJ), rev-vdW-DF2, RPBE and ωB97M-V are such single points on r²SCAN+rVV10's structures, and not those methods' own minima or saddles. RPBE has no dispersion term, so can put a state that dispersion binds, as it does a large adsorbed molecule, far too high.", "search": "Paths were searched with the potential PET-MAD (PET-MAD-S 1.6, learned from r²SCAN without spin), with D3(BJ) added. From 1 choice of reacting atoms it relaxed 112 poses with the bonds half made, tried to climb from 20 of them to saddles, and drove the bonds from 10 other starts, and found 25 paths, repeats included. 5 of the lowest paths were then tried in DFT. The record gives the lowest, preferring those without side reactions. Each saddle has a negative curvature in DFT, and was followed down on both sides. A lower path, or another reaction altogether, may exist. Beside those counts, a second search from 40 new starts, with another learned potential, offered DFT one further path. The lowest product was also sought by a second search, from new starts.", "clusters": "A value “on a cluster” is the slab's in ωB97M-V, plus the named method's less ωB97M-V's on H12O2Si5, which is cut from each structure around the reacting atoms, with H on its 9 cut bonds. A gas is its own cluster. Those runs are the DFT code's, all-electron and scalar-relativistic, with the functionals in x2c-TZVPPall with added diffuse functions, and with no counterpoise correction. CCSD(T) is on restricted Hartree–Fock orbitals, with a frozen core and frozen natural orbitals, in x2c-TZVPPall, and MP2 adds the step to x2c-QZVPPall with diffuse functions, without extrapolating. Whatever the cluster leaves out, such as most of a molecule's binding by dispersion, stays the hybrid's. As a test of the cut, the change from r²SCAN+rVV10 to ωB97M-V in the barrier differs by 0.05 eV between cluster and slab, or 3% of that value.", "zero_point_terms": "They are harmonic, from the vibrations of 10 atoms at and around the reacting bonds, with all the others held.", "warnings": "The optimiser's points go through the program's interface for dynamics, which can warn of a trajectory's energy whenever the search jumps to an unrelated structure. A real change of electronic state at a given structure shows against its single point, and is then listed as a doubt."}, "known_errors": ["Against seven measured activation energies of eliminations from silanes, halodisilanes and germanes in the gas, r²SCAN+rVV10 with zero-point terms was off by 0.18 eV on average (8%), and missed our mark on the changes between like reactions (0.28 eV off, or about 100% of their mean size). On those molecules ωB97M-V (7%) and CCSD(T) (5%) met our marks. Taking SiF₂, SiCl₂, GeCl₂ or GeBr₂ out of a whole dimer on a perfect (100) terrace needed about twice the energy that their measured desorption temperatures imply (2.1 eV or 93% more, for an assumed prefactor of 10¹⁴ per second), which missed our mark, so a real face probably loses them by another route.", "In a random 44 steps with a whole barrier, a harder search from another seed moved that by a mean 0.04 eV (3%), and lowered no highest saddle by over 0.05 eV, but in two it found only a barrier 0.3 or 0.5 eV (5 or 48%) higher. Of eight with a partial or stray path, it lowered one by 1.05 eV (75% of those barriers' mean). Of 11 with no barrier, it gave a saddle in one. ", "Energies are electronic ones, extrapolated to no smearing, with no zero-point, thermal or entropy terms and no spin–orbit coupling. They hold for this slab and coverage, and the slab's size wasn't varied for this case."], "reacting_bonds": {"mechanism_searched": "The reacting Si atom hands H to the Si atom below it, and leaves.", "site_and_mechanism": "directly", "bonds_to_form": ["Si46–H73"], "bonds_to_break": ["Si72–H73", "Si72–Si46"]}, "outcome": "One saddle was found on the path.", "values": [{"quantity": "barrier", "definition": "The energy of the saddle less that of the surface before the step. The path itself starts 0.05 eV above the latter, and no barrier between those two was calculated.", "eV": {"r²SCAN+rVV10": 2.13, "CCSD(T) on a cluster": 2.32, "HSE06-D3(BJ)": 2.17, "rev-vdW-DF2": 2.01, "RPBE": 2.02, "ωB97M-V": 2.25}, "agreement": "The slab's 4 methods with dispersion span 0.24 eV, or 11% of r²SCAN+rVV10's value.", "zero_point_term_to_add_eV": {"r²SCAN+rVV10": -0.07}}, {"quantity": "reverse barrier", "definition": "The energy of the saddle less that of the path's end.", "eV": {"r²SCAN+rVV10": 0.54, "CCSD(T) on a cluster": 0.89, "HSE06-D3(BJ)": 0.61, "rev-vdW-DF2": 0.7, "RPBE": 0.87, "ωB97M-V": 0.96}, "agreement": "The slab's 4 methods with dispersion span 0.42 eV, or 78% of r²SCAN+rVV10's value.", "zero_point_term_to_add_eV": {"r²SCAN+rVV10": -0.01}}, {"quantity": "reaction energy", "definition": "The energy of the products apart less that of the surface before the step. It's negative where the step releases energy. The surface after is the lowest of 2 relaxed forms.", "eV": {"r²SCAN+rVV10": 1.78, "CCSD(T) on a cluster": 1.63, "HSE06-D3(BJ)": 1.86, "rev-vdW-DF2": 1.5, "RPBE": 1.04, "ωB97M-V": 1.5}, "agreement": "The slab's 4 methods with dispersion agree on the sign, and span 0.36 eV, or 20% of r²SCAN+rVV10's value. RPBE, without dispersion, has the same sign as r²SCAN+rVV10.", "zero_point_term_to_add_eV": {"r²SCAN+rVV10": -0.07}}, {"quantity": "reaction energy before anything leaves", "definition": "The energy of the path's end less that of the surface before the step.", "eV": {"r²SCAN+rVV10": 1.59, "CCSD(T) on a cluster": 1.42, "HSE06-D3(BJ)": 1.56, "rev-vdW-DF2": 1.31, "RPBE": 1.15, "ωB97M-V": 1.29}, "agreement": "The slab's 4 methods with dispersion agree on the sign, and span 0.30 eV, or 19% of r²SCAN+rVV10's value. RPBE, without dispersion, has the same sign as r²SCAN+rVV10.", "zero_point_term_to_add_eV": {"r²SCAN+rVV10": -0.06}}, {"quantity": "desorption energy of what leaves", "definition": "The energy of the products apart less that of the path's end. It includes the surface's relaxation afterwards, and no barrier to it was searched for.", "eV": {"r²SCAN+rVV10": 0.2, "CCSD(T) on a cluster": 0.21, "HSE06-D3(BJ)": 0.3, "rev-vdW-DF2": 0.19, "RPBE": -0.11, "ωB97M-V": 0.21}, "agreement": "The slab's 4 methods with dispersion agree on the sign, and span 0.11 eV, or 55% of r²SCAN+rVV10's value. RPBE, without dispersion, has the opposite sign to r²SCAN+rVV10.", "zero_point_term_to_add_eV": {"r²SCAN+rVV10": -0.01}}], "rate_constants": {"about": "log₁₀ of rates in s⁻¹ over one saddle at one site, by harmonic transition-state theory. Each takes its method's energies, and r²SCAN+rVV10's quantum vibrations of the atoms that the zero-point terms cover, with those under 50 cm⁻¹ raised to that. The spread is that of the methods with dispersion. It isn't the whole error, since tunnelling, other paths, anharmonic motion and the other atoms' entropy are left out. None is given where a barrier is too low for the theory, or from a molecule that the method binds by under 3kT. They haven't been checked against measurements, and aren't rates of growth or etching.", "tables": [{"of": "From the surface before the step over the saddle.", "rates": [{"celsius": 25, "log10_per_second": {"r²SCAN+rVV10": -22.1, "CCSD(T) on a cluster": -25.4, "HSE06-D3(BJ)": -22.8, "rev-vdW-DF2": -20.2, "RPBE": -20.3, "ωB97M-V": -24.2}, "spread_in_decades": 5.2}, {"celsius": 250, "log10_per_second": {"r²SCAN+rVV10": -7.1, "CCSD(T) on a cluster": -8.9, "HSE06-D3(BJ)": -7.5, "rev-vdW-DF2": -6.0, "RPBE": -6.0, "ωB97M-V": -8.3}, "spread_in_decades": 2.9}, {"celsius": 600, "log10_per_second": {"r²SCAN+rVV10": 1.0, "CCSD(T) on a cluster": -0.2, "HSE06-D3(BJ)": 0.7, "rev-vdW-DF2": 1.6, "RPBE": 1.6, "ωB97M-V": 0.2}, "spread_in_decades": 1.8}]}, {"of": "Backwards from the path's end over the saddle.", "rates": [{"celsius": 25, "log10_per_second": {"r²SCAN+rVV10": 2.7, "CCSD(T) on a cluster": -3.3, "HSE06-D3(BJ)": 1.6, "rev-vdW-DF2": 0.0, "RPBE": null, "ωB97M-V": -4.4}, "spread_in_decades": 7.1}, {"celsius": 250, "log10_per_second": {"r²SCAN+rVV10": 6.4, "CCSD(T) on a cluster": 3.0, "HSE06-D3(BJ)": 5.8, "rev-vdW-DF2": 4.9, "RPBE": null, "ωB97M-V": 2.4}, "spread_in_decades": 4.0}, {"celsius": 600, "log10_per_second": {"r²SCAN+rVV10": null, "CCSD(T) on a cluster": null, "HSE06-D3(BJ)": 8.0, "rev-vdW-DF2": null, "RPBE": null, "ωB97M-V": null}}]}]}, "notes": ["A separate search over sites and conformers found no product of this equation alone that lies more than 0.05 eV below this path's."], "states": {"about": "All of these are r²SCAN+rVV10's, unless a key names another method. An atom's number is its place in the cell, and a bonded neighbour is any atom within about 1.3 times the sum of the covalent radii, which at a saddle can be a mere contact. Energies count from the surface before the step, with any arriving gas far away. An imaginary wavenumber is from DFT's curvature along a direction that the optimiser's model gave, so its size is a lower limit. Stiff vibrations are the harmonic ones above 1300 cm⁻¹, of the atoms around the reacting bonds alone. Bader's charges are left out where their basins were doubtful, and on a slab with covalent bonds between like atoms, where their signs can mislead. Löwdin's are on another scale, and are too positive by the electrons that their orbitals miss, as their mean shows. A slab's gap and edges are those of the whole thin slab at its k-points, surface states and underside included, so they aren't the material's own. Those points omit Γ, so they can overstate even the slab's gap, and serve only to compare states. Where a molecule has no bound empty level, its LUMO is a state of its box. The dipole is the whole cell's, and is positive where its positive end is on top.", "in_order": [{"state": "the surface before the step", "is": "a minimum", "energy_eV": 0.0, "lengths_Å": {"Si46–H73": 3.24, "Si72–H73": 1.48, "Si72–Si46": 2.34}, "stiff_vibrations_per_cm": [2206, 3782, 3850], "bonded_neighbours_Å": {"Si46": "Si72 2.34, Si43 2.35, Si45 2.35, Si37 2.35", "Si72": "H73 1.48, O76 1.64, O74 1.65, Si46 2.34", "H73": "Si72 1.48"}, "loewdin_charges_e": {"Si46": -0.05, "Si72": 1.21, "H73": -0.12, "mean of all atoms": 0.04}, "gap_eV": {"r²SCAN+rVV10": 1.42, "HSE06-D3(BJ)": 1.85}, "band_edges_from_the_vacuum_eV": {"r²SCAN+rVV10": {"highest_filled": -4.87, "lowest_empty": -3.45}, "HSE06-D3(BJ)": {"highest_filled": -5.12, "lowest_empty": -3.27}}, "dipole_e_Å": 0.11}, {"state": "the path's start", "is": "a minimum", "energy_eV": 0.05, "lengths_Å": {"Si46–H73": 3.2, "Si72–H73": 1.49, "Si72–Si46": 2.34}}, {"state": "the saddle", "is": "a saddle", "energy_eV": 2.13, "lengths_Å": {"Si46–H73": 1.7, "Si72–H73": 1.79, "Si72–Si46": 2.34}, "angles_deg": {"Si72–H73–Si46": 84, "Si72–Si46–H73": 49}, "imaginary_wavenumber_per_cm": 266, "stiff_vibrations_per_cm": [1363, 3794, 3813], "bonded_neighbours_Å": {"Si46": "H73 1.70, Si72 2.34, Si45 2.34, Si43 2.38, Si37 2.38", "Si72": "O74 1.64, O76 1.65, H73 1.79, Si46 2.34", "H73": "Si46 1.70, Si72 1.79"}, "loewdin_charges_e": {"Si46": 0.18, "Si72": 1.03, "H73": -0.08, "mean of all atoms": 0.04}, "gap_eV": {"r²SCAN+rVV10": 1.39, "HSE06-D3(BJ)": 1.82}, "dipole_e_Å": 0.12}, {"state": "the path's end", "is": "a minimum", "energy_eV": 1.59, "lengths_Å": {"Si46–H73": 1.5, "Si72–H73": 2.71, "Si72–Si46": 4.01}, "stiff_vibrations_per_cm": [2118, 3782, 3829], "bonded_neighbours_Å": {"Si46": "H73 1.50, Si37 2.34, Si43 2.35, Si45 2.35", "Si72": "O74 1.64, O76 1.66", "H73": "Si46 1.50"}, "loewdin_charges_e": {"Si46": 0.16, "Si72": 0.89, "H73": -0.06, "mean of all atoms": 0.04}, "gap_eV": {"r²SCAN+rVV10": 1.42, "HSE06-D3(BJ)": 1.85}, "dipole_e_Å": -0.13}, {"state": "the surface after the step", "is": "a minimum", "lengths_Å": {"Si46–H73": 1.5}, "stiff_vibrations_per_cm": [2145], "bonded_neighbours_Å": {"Si46": "H73 1.50, Si37 2.35, Si45 2.35, Si43 2.35", "H73": "Si46 1.50"}, "loewdin_charges_e": {"Si46": 0.15, "H73": -0.05, "mean of all atoms": 0.04}, "gap_eV": {"r²SCAN+rVV10": 1.42, "HSE06-D3(BJ)": 1.85}, "band_edges_from_the_vacuum_eV": {"r²SCAN+rVV10": {"highest_filled": -5.04, "lowest_empty": -3.62}, "HSE06-D3(BJ)": {"highest_filled": -5.27, "lowest_empty": -3.43}}, "dipole_e_Å": 0.0}, {"state": "the leaving gas", "is": "a molecule of SiH₂O₂", "stiff_vibrations_per_cm": [3784, 3853], "bonded_neighbours_Å": {"Si72": "O76 1.64, O74 1.66"}, "loewdin_charges_e": {"Si72": 0.91, "mean of all atoms": 0.05}, "homo_lumo_gap_eV": {"r²SCAN+rVV10": 4.34, "HSE06-D3(BJ)": 5.18}}]}, "structures": {"about": "Positions in Å of the reacting groups and the atoms that hold them, with the vacuum along +z. The minima and saddles are r²SCAN+rVV10's. The slab is periodic in its plane, so two bonded atoms may be printed a cell apart.", "the path's start": "Si37 5.77 5.55 13.77; Si43 1.92 5.55 13.78; Si45 3.85 2.22 13.76; Si46 3.85 4.44 14.54; Si72 3.88 4.35 16.88; H73 5.14 3.75 17.38; O74 3.75 5.90 17.40; H75 3.94 6.08 18.33; O76 2.59 3.52 17.47; H77 2.41 2.64 17.12", "the saddle": "Si37 5.76 5.53 13.76; Si43 1.94 5.53 13.76; Si45 3.85 2.18 13.78; Si46 3.85 4.38 14.59; Si72 3.26 3.97 16.82; H73 4.82 4.14 15.97; O74 3.44 5.19 17.90; H75 3.97 5.00 18.68; O76 3.61 2.58 17.62; H77 3.28 1.77 17.22", "the path's end": "Si37 5.77 5.55 13.76; Si43 1.92 5.55 13.77; Si45 3.85 2.22 13.78; Si46 3.85 4.45 14.52; Si72 2.74 3.38 18.22; H73 3.86 4.48 16.01; O74 3.63 4.45 19.08; H75 4.54 4.22 19.29; O76 3.86 2.16 18.05; H77 3.58 1.39 17.54"}, "run_times": ["relaxations with the learned potential PET-MAD and D3(BJ) (77 atoms): 67 s on 8 vCPUs (AMD EPYC).", "r²SCAN+rVV10 relaxation, with the learned potential PET-MAD choosing the steps, 9 runs (72 to 77 atoms): 29 to 124 s each on 16 vCPUs (AMD EPYC, Intel Xeon, Intel Xeon Platinum 8259CL).", "r²SCAN+rVV10 single point, with a search for lower electronic states, 12 runs (72 to 77 atoms): 44 to 226 s each on 16 vCPUs (AMD EPYC, Intel Xeon).", "search for the step's paths with the learned potential PET-MAD and D3(BJ) (77 atoms): 1,187 s on 16 vCPUs (Intel Xeon).", "starts for a second search with the learned potential PET-MAD and D3(BJ) (77 atoms): 194 s on 8 vCPUs (Intel Xeon).", "searches for saddles and their ends with a learned potential, and not DFT (77 atoms): 61 s on one shared H100.", "single points on a second search's paths with the learned potential PET-MAD and D3(BJ) (77 atoms): 29 s on 4 vCPUs (Intel Xeon).", "r²SCAN+rVV10 search for saddles and their ends in the DFT code, with the learned potential PET-MAD choosing the steps (77 atoms): 1,102 s on 16 vCPUs (Intel Xeon).", "search for the lowest product with the learned potential PET-MAD and D3(BJ) (77 atoms): 99 s on 16 vCPUs (AMD EPYC).", "first guesses at the step's saddles with the learned potential PET-MAD and D3(BJ) (77 atoms): 304 s on 16 vCPUs (AMD EPYC).", "relaxations with a learned potential, and not DFT (72 atoms): 6 s on one shared H100.", "checks of the proposed structures with the learned potential PET-MAD and D3(BJ) (77 atoms): 37 s on 8 vCPUs (AMD EPYC).", "r²SCAN+rVV10 relaxation of a molecule in the DFT code, with the learned potential PET-MAD choosing the steps (5 atoms): 27 s on 8 vCPUs (AMD EPYC).", "r²SCAN+rVV10 single point of a molecule in the DFT code, with a search for lower electronic states (5 atoms): 44 s on 8 vCPUs (AMD EPYC).", "rev-vdW-DF2 single point of a molecule in the DFT code, with a search for lower electronic states (5 atoms): 15 s on 8 vCPUs (AMD EPYC).", "RPBE single point of a molecule in the DFT code, with a search for lower electronic states (5 atoms): 9 s on 8 vCPUs (AMD EPYC).", "HSE06-D3(BJ) single point of a molecule in the DFT code, with a search for lower electronic states (5 atoms): 17 s on 8 vCPUs (AMD EPYC).", "ωB97M-V single point of a molecule in the DFT code, with a search for lower electronic states (5 atoms): 46 s on 8 vCPUs (AMD EPYC).", "rev-vdW-DF2 single point, with a search for lower electronic states (77 atoms): 49 s on 16 vCPUs (Intel Xeon).", "RPBE single point, with a search for lower electronic states (77 atoms): 23 s on 16 vCPUs (AMD EPYC).", "HSE06-D3(BJ) single point, with a search for lower electronic states (77 atoms): 12 s on one H200.", "ωB97M-V single point, with a search for lower electronic states (77 atoms): 34 s on one H200.", "rev-vdW-DF2 single points on 3 structures in the DFT code, with a search for lower electronic states (77 atoms): 204 s on 16 vCPUs (Intel Xeon).", "RPBE single points on 3 structures in the DFT code, with a search for lower electronic states (77 atoms): 72 s on 16 vCPUs (AMD EPYC).", "HSE06-D3(BJ) single points on 3 structures in the DFT code, with a search for lower electronic states (77 atoms): 37 s on one H200.", "ωB97M-V single points on 3 structures in the DFT code, with a search for lower electronic states (77 atoms): 98 s on one H200.", "r²SCAN+rVV10 force constants by finite differences in the DFT code, 4 runs (72 to 77 atoms): 133 to 1,490 s each on 16 vCPUs (AMD EPYC, Intel Xeon).", "r²SCAN+rVV10 force constants by finite differences in the DFT code (5 atoms): 72 s on 8 vCPUs (AMD EPYC).", "single points of a molecule or a capped cluster in HSE06-D3(BJ), ωB97M-V, r²SCAN+rVV10, in a triple-zeta basis, in the DFT code, 5 runs (5 to 19 atoms): 5 to 12 s each on 8 vCPUs (AMD EPYC).", "CCSD(T) of a molecule or a capped cluster in a triple-zeta basis, with MP2 in a quadruple-zeta one, in the DFT code, 3 runs (19 atoms): 68 to 150 s each on 16 vCPUs (AMD EPYC, Intel Xeon).", "CCSD(T) of a molecule or a capped cluster in a triple-zeta basis, with MP2 in a quadruple-zeta one, in the DFT code, 2 runs (5 to 14 atoms): 6 to 42 s each on 8 vCPUs (AMD EPYC)."]}